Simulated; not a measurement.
{"formula": "Rh12Si5", "space_group": "I4/m", "property": "orbital make-up of the electronic states", "method": {"name": "r²SCAN, with Löwdin's projections of the states", "program": "our DFT code", "known_error": "In our tests on 61 crystals, our DFT code and VASP agreed within 0.05 eV on a centre and 1 point on a share nine times in ten, but another choice of orbitals often changes a share by 10 to 60% of itself, and typically moves a centre by 0.1 eV, or by 0.3 for an early metal's d and 0.7 for a metal's p."}, "notes": ["Our DFT code projects the states on free atoms' orbitals, made orthogonal by Löwdin's method, and our own script averages over energy, so counts and shares are approximate.", "A shell's centre is the mean energy of the middle 80% of its filled states, over all its element's atoms, and its marks are the means around their 10% and 90% points. Its count includes its share of the bonds, so a formally empty shell has one too.", "Energies are from the Fermi level, and states are counted down to −12 eV, or −17 for Si 3p. A shell may have gaps between its marks, so its centre is a mean and needn't be a level. Weight in a distant band can pull a mark far out, and the centre too.", "Densities of states are of both spins, and are converged to about 5%, except beside narrow peaks and in dips. Those at the Fermi level are averaged over about 0.1 eV, so beside a steep edge they take in its tail.", "The rest of the states lies in shells that aren't named, such as most elements' outer s, or in no orbital, as between the atoms. Most metals' empty p shells aren't projected on, so their neighbours' counts and shares take in part of that weight."], "values": {"filled_shells": {"Rh 4d": {"electrons_per_atom": 8.3, "centre_eV": -2.81, "lower_mark_eV": -5.4, "upper_mark_eV": -0.7}, "Si 3p": {"electrons_per_atom": 2.6, "centre_eV": -4.53, "lower_mark_eV": -6.3, "upper_mark_eV": -1.6}}, "states_at_the_fermi_level_per_eV_per_atom": 0.83, "mean_states_per_eV_per_atom_in_ranges_from_the_fermi_level": {"−1.5 to 0 eV": 1.15, "−0.3 to 0 eV": 0.88, "0 to 0.3 eV": 0.72, "0 to 1.5 eV": 0.47}, "shares_at_the_fermi_level_percent": {"Rh 4d": 89, "Si 3p": 5, "the rest": 6}, "states_at_the_fermi_level_per_eV_per_atom_of_its_element": {"Rh 4d": 1.04, "Si 3p": 0.14}}, "structure": {"cell": {"a": 9.185, "c": 5.457}, "sites": [["Rh", "8h", 0.0655, 0.3655, 0], ["Rh", "16i", 0.1141, 0.8178, 0.2504], ["Si", "2a", 0, 0, 0], ["Si", "8h", 0.1928, 0.5942, 0]], "relaxed_in": "r²SCAN", "starting_structure": "a calculated one from the Open Quantum Materials Database"}, "ground_state": {"method": "r²SCAN", "program": "our DFT code", "energy_above_hull_meV_per_atom": 59, "magnetic_order": "none"}, "notes_on_the_results": {"notes": ["Within 1.5 eV of the Fermi level the density of states, per eV and atom and averaged over about 0.1 eV, is highest (1.46) at the lower end of that range. Within 1.5 eV of the Fermi level it is lowest (0.27) at +1.20 eV."]}, "run_times": {"this_property": ["Our DFT code, r²SCAN single point with density of states (17 atoms, 8×8×8 k-mesh, 14×14×14 k-mesh for the density of states): 95 s on 16 vCPUs (Intel Xeon)."]}}